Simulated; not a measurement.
{"formula": "Y2MnPt9", "space_group": "P4/mmm", "property": "relaxed structure and formation energy", "method": {"name": "r²SCAN", "program": "our DFT code", "known_error": "On magnetic metals in our tests, it missed measured formation enthalpies by 0.08 eV per atom and volumes by 2% on average. Its competing phases and elements may have used any of our builds. Put on one zero, their energies agreed within 0.13 meV per atom in nine of ten, but about one magnetic run in fifty ended in another state."}, "notes": ["A learned potential took the relaxation's first steps, and DFT finished it. No distortion of lower symmetry was looked for, except any that an order of spins or orbitals brings, so the crystal may be unstable against one.", "The values with spin–orbit coupling rest on a further run, with no atom moved and the spins started along c. All the others leave it out. In our tests on six compounds, our DFT code and VASP differed by 0.01 eV per atom on average in the coupling's effect on the formation energy.", "The hull is built from a list of measured and predicted phases of these elements, in the same method. Most of those were relaxed by a learned potential and then loosely by DFT, which in a few left the potential's cell as it was.", "In our tests the cohesive energies of 22 transition metals missed by 0.4 eV per atom on average, and a compound carries its elements' errors in proportion.", "The states at the Fermi level are averaged over about 0.1 eV.", "A label such as Pt1 counts that element's sites, in the structure's order.", "The formation energy is relative to hcp Y (ferromagnetic in r²SCAN, unlike the real metal; the moments lower that metal by about 40 meV per Y atom), antiferromagnetic δ-Mn (lower in r²SCAN than its usual form) and fcc Pt.", "Our list of phases has no other structure of this formula, so none was compared.", "r²SCAN can give a metal moments that are too large, or that the real one lacks, and can choose the wrong order."], "caution": "Some of these results are doubtful; see the notes after them.", "values": {"formation_energy_eV_per_atom": -0.856, "energy_above_hull_meV_per_atom": 21, "cohesive_energy_eV_per_atom": 6.07, "band_gap_eV": 0.0, "states_at_fermi_level_per_eV_per_atom": 0.78, "unenhanced_sommerfeld_coefficient_mJ_per_K2_per_mol_of_atoms": 1.84, "density_g_per_cm3": 16.7, "volume_Å3_per_atom": 16.48, "magnetic_order": "ferromagnetic", "kind_of_order_is_decided_in_this_method": false, "net_moment_μB_per_formula_unit": 4.87, "formation_energy_with_spin_orbit_eV_per_atom": -0.817, "band_gap_with_spin_orbit_eV": 0.0, "states_at_fermi_level_with_spin_orbit_per_eV_per_atom": 0.82, "dimensions_of_bonding": 3, "is_polar": false, "nearest_neighbours_Å": {"Mn–Pt": 2.76, "Pt–Pt": 2.76, "Y–Pt": 2.86}, "neighbours": {"Y": "12 Pt (4 at 2.86, 4 at 2.90 and 4 at 2.91 Å) [cuboctahedron]", "Mn": "12 Pt (8 at 2.76 and 4 at 2.86 Å) [cuboctahedron]", "Pt1": "8 Pt at 2.76 Å and 4 Mn at 2.86 Å [cuboctahedron]", "Pt2": "8 Pt (4 at 2.86 and 4 at 2.90 Å) and 4 Y at 2.90 Å [cuboctahedron]", "Pt3": "4 Y at 2.86 Å and 8 Pt (4 at 2.90 and 4 at 2.91 Å) [cuboctahedron]", "Pt4": "2 Mn at 2.76 Å, 8 Pt (2 at 2.76, 4 at 2.86 and 2 at 2.91 Å) and 2 Y at 2.91 Å [cuboctahedron]"}, "shortest_distances_of_other_pairs_Å": {"Y–Mn": 3.97}, "lowest_mixture_of_other_formulas": [{"formula": "YPt3", "space_group": "Pm-3m", "share_of_atoms": 0.667, "formation_energy_eV_per_atom": -1.057, "structure_is_from": "the Materials Project"}, {"formula": "MnPt3", "space_group": "Pm-3m", "share_of_atoms": 0.333, "formation_energy_eV_per_atom": -0.515, "structure_is_from": "the Materials Project"}], "energy_above_that_mixture_meV_per_atom": 21}, "structure": {"cell": {"a": 4.045, "c": 12.086}, "sites": [["Y", "2g", 0, 0, 0.3282], ["Mn", "1a", 0, 0, 0], ["Pt", "1c", 0.5, 0.5, 0], ["Pt", "2e", 0, 0.5, 0.5], ["Pt", "2h", 0.5, 0.5, 0.328], ["Pt", "4i", 0, 0.5, 0.155]], "relaxed_in": "r²SCAN", "before_relaxation": {"source": "a calculated one from the Alexandria database", "space_group": "P4/mmm", "cell": {"a": 4.074, "c": 12.144}, "sites": [["Y", "2g", 0, 0, 0.3283], ["Mn", "1a", 0, 0, 0], ["Pt", "1c", 0.5, 0.5, 0], ["Pt", "2e", 0, 0.5, 0.5], ["Pt", "2h", 0.5, 0.5, 0.3272], ["Pt", "4i", 0, 0.5, 0.1541]]}}, "notes_on_the_results": {"notes": ["The magnetic order is undecided, since the lowest states are too close to rank with confidence."]}, "run_times": {"relaxation_and_ground_state": ["The learned potential PET-OMat, first guess at the structure, which DFT may not use (12 atoms): 17 s on 4 vCPUs (AMD EPYC).", "Our DFT code, r²SCAN single point, 3 runs (12 atoms, spin-polarised): from 14 s (50 k-points) to 35 s (256 k-points, light settings) on 4 vCPUs, summing to 69 s.", "Our DFT code, r²SCAN single point, 8 runs (spin-polarised): from 16 s (24 atoms, 147 k-points, light settings) to 49 s (24 atoms, 256 k-points) on 16 vCPUs, summing to 3.0 min.", "Our DFT code, r²SCAN relaxation (12 atoms, 243 k-points, spin-polarised, 5 steps): 17 s on 16 vCPUs (AMD EPYC).", "Our DFT code, r²SCAN single point (24 atoms, 216 k-points, spin-polarised): 9.9 min on 16 vCPUs (AMD EPYC).", "Our DFT code, r²SCAN single point with band energies (12 atoms, 512 k-points, bands at 115 k-points, spin-polarised): 37 s on 16 vCPUs (AMD EPYC).", "Our DFT code, r²SCAN single point with density of states (12 atoms, 147 k-points, 1,176-point k-mesh for the density of states, spin-polarised): 18 s on 16 vCPUs (AMD EPYC).", "Our DFT code, r²SCAN+SOC single point with density of states (12 atoms, 147 k-points, 1,176-point k-mesh for the density of states): 76 s on 16 vCPUs (AMD EPYC).", "Together these used 4.2 vCPU-hours."]}}